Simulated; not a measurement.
{"formula": "Co7Ga3", "space_group": "C2/m", "property": "relaxed structure and formation energy", "method": {"name": "r²SCAN", "program": "dft", "known_error": "On magnetic metals in our tests, it missed measured formation enthalpies by 0.08 eV per atom and volumes by 2% on average. Its competing phases and elements may have used one too. Put on one zero, their energies agreed within 0.13 meV per atom in nine of ten, but about one magnetic run in fifty ended in another state."}, "notes": ["A learned potential took the relaxation's first steps, and DFT finished it. No distortion of lower symmetry was looked for, except any that an order of spins or orbitals brings, so the crystal may be unstable against one.", "The hull is built from a list of measured and predicted phases of these elements, in the same method. Most of those were relaxed by a learned potential and then loosely by DFT, which in a few left the potential's cell as it was.", "In our tests the cohesive energies of 22 transition metals missed by 0.4 eV per atom on average, and a compound carries its elements' errors in proportion.", "The states at the Fermi level are averaged over about 0.1 eV.", "A label such as Co1 counts that element's sites, in the structure's order.", "The formation energy is relative to ferromagnetic fcc Co (lower in r²SCAN than its usual form) and α-Ga.", "Our list of phases has no other structure of this formula, so none was compared.", "r²SCAN puts the magnetic metals Cr, Fe and Co too low in energy beside many of their compounds, so one that has been made can seem unstable, most of all where that element is among its competing phases. In our tests, the formation energies of CoSb, Co₂P, Zr₂Co, HfCo₂, FeGe, FeSi and Cr₃Si lay about 0.1 to 0.2 eV per atom above measured ones, but those of Pt's alloys with Cr or Fe (CrPt₃, FePt, FePt₃ and Fe₃Pt) lay about as far below.", "r²SCAN can give a metal moments that are too large, or that the real one lacks, and can choose the wrong order."], "structure": {"cell": {"a": 12.112, "b": 4.021, "c": 4.935, "beta": 105.97}, "sites": [["Co", "2a", 0, 0, 0], ["Co", "4i", 0.2001, 0, 0.8031], ["Co", "4i", 0.4024, 0, 0.6057], ["Co", "4i", 0.4003, 0, 0.1009], ["Ga", "2c", 0, 0, 0.5], ["Ga", "4i", 0.2014, 0, 0.2941]], "relaxed_in": "r²SCAN", "before_relaxation": {"source": "a calculated one from the Alexandria database", "space_group": "C2/m", "cell": {"a": 11.824, "b": 4.088, "c": 4.956, "beta": 103.97}, "sites": [["Co", "2a", 0, 0, 0], ["Co", "4i", 0.1988, 0, 0.7996], ["Co", "4i", 0.3993, 0, 0.5941], ["Co", "4i", 0.4062, 0, 0.0914], ["Ga", "2c", 0, 0, 0.5], ["Ga", "4i", 0.2016, 0, 0.2865]]}}, "values": {"formation_energy_eV_per_atom": -0.109, "energy_above_hull_meV_per_atom": 4, "cohesive_energy_eV_per_atom": 4.27, "band_gap_eV": 0.0, "states_at_fermi_level_per_eV_per_atom": 0.48, "unenhanced_sommerfeld_coefficient_mJ_per_K2_per_mol_of_atoms": 1.13, "density_g_per_cm3": 8.93, "volume_Å3_per_atom": 11.55, "magnetic_order": "ferromagnetic", "kind_of_order_is_decided_in_this_method": true, "net_moment_μB_per_formula_unit": 10.79, "dimensions_of_bonding": 3, "is_polar": false, "nearest_neighbours_Å": {"Co–Ga": 2.42, "Co–Co": 2.43}, "neighbours": {"Co1": "10 Co (4 at 2.47, 4 at 2.82 and 2 at 2.85 Å) and 4 Ga at 2.47 Å", "Co2": "5 Ga at 2.42 to 2.52 Å and 9 Co (3 at 2.46 to 2.47 and 6 at 2.83 to 2.88 Å)", "Co3": "9 Co (3 at 2.43 to 2.48 and 6 at 2.82 to 2.88 Å) and 5 Ga (2 at 2.46, 2 at 2.49 and 1 at 2.50 Å)", "Co4": "9 Co (8 at 2.43 to 2.48 and 1 at 2.85 Å) and 5 Ga (1 at 2.82 and 4 at 2.84 Å)", "Ga1": "12 Co (4 at 2.46, 4 at 2.47 and 4 at 2.84 Å) and 2 Ga at 2.89 Å", "Ga2": "11 Co (8 at 2.42 to 2.52 and 3 at 2.82 to 2.84 Å) and 3 Ga (2 at 2.87 and 1 at 2.89 Å)"}, "lowest_mixture_of_other_formulas": [{"formula": "CoGa", "space_group": "Pm-3m", "share_of_atoms": 0.6, "formation_energy_eV_per_atom": -0.189, "structure_is_from": "the Materials Project"}, {"formula": "Co", "share_of_atoms": 0.4}], "energy_above_that_mixture_meV_per_atom": 4}, "notes_on_the_results": {"notes": ["The relaxed crystal is itself among the listed phases, one from Alexandria."]}, "run_times": {"relaxation_and_ground_state": ["The learned potential PET-OMat, first guess at the structure, which DFT may not use (10 atoms): 7 s on 4 vCPUs (Intel Xeon).", "r²SCAN single point, 5 runs: from 14 s (10 atoms, 392 k-points, light settings) to 1.9 min (10 atoms, 800 k-points, spin-polarised) on 4 vCPUs, summing to 4.1 min.", "r²SCAN single point, 19 runs (spin-polarised, light settings): from 6 s (10 atoms, 392 k-points) to 42 s (40 atoms, 108 k-points) on 16 vCPUs, summing to 5.8 min.", "r²SCAN single point (20 atoms, 384 k-points, spin-polarised): 4 s on one H100 GPU.", "r²SCAN relaxation, 5 runs (spin-polarised): from 22 s (10 atoms, 360 k-points, 6 steps) to 2.9 min (40 atoms, 96 k-points, 6 steps) on 16 vCPUs (AMD EPYC), summing to 6.3 min.", "r²SCAN single point, with its SCF unconverged, 6 runs (spin-polarised, light settings): from 4.2 min (10 atoms, 392 k-points) to 16 min (20 atoms, 196 k-points) on 4 vCPUs, summing to 53 min.", "r²SCAN single point, with its SCF unconverged, 3 runs (20 atoms, spin-polarised, light settings): from 3.7 min (196 k-points) to 5.5 min (216 k-points) on 16 vCPUs (AMD EPYC), summing to 14 min.", "r²SCAN single point, 11 runs (spin-polarised, light settings): from 99 s to 4.8 min (both of those: 10 atoms, 392 k-points) on 16 vCPUs, summing to 37 min.", "r²SCAN single point, 2 runs (20 atoms, 196 k-points, spin-polarised, light settings): 2.7 to 3.6 min each on 32 vCPUs (AMD EPYC).", "r²SCAN single point, 5 runs (20 atoms, spin-polarised, light settings): from 1.8 min (196 k-points) to 6.8 min (216 k-points) on one H100 GPU, summing to 20 min.", "r²SCAN single point with band energies, 2 runs (10 atoms, 800 k-points, bands at 262 k-points, spin-polarised): 20 to 26 s each on 16 vCPUs (AMD EPYC).", "Together these used 24 vCPU-hours and 20 min of an H100."]}}